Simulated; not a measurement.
{"property": "binding energies and charge levels of a defect pair", "host": "β-Si₃N₄", "formula": "Si3N4", "space_group": "P6_3/m", "defect": "Hf on a site of Si next to Si on a site of N", "symbol": "Hf_Si–Si_N", "method": "The defects' values and the gaps are calculated by DFT, and not measured. The main ones are the hybrid HSE06's, with PBE0's and r²SCAN's beside them where those were obtained. The program is the DFT code, a plane-wave PAW code, at 420 eV, with one mean-value k-point in each supercell. In every functional the cell is held at r²SCAN's lattice, and the host's sites and the distances between them are r²SCAN's. At each charge r²SCAN relaxed many starts in the small cell (sites, bonds made or broken, spins and random moves), and the best of those in the main cell. HSE06 then relaxed the best few at the charges that might be stable, with further starts where a carrier might settle on one atom. PBE0, whose gap is wider, relaxed HSE06's lowest states again. Charged cells have Kumagai and Oba's correction (Phys. Rev. B 89, 195205), by our own code, with the static permittivity. Band edges are the perfect crystal's in the same functional, a hybrid's from a coarse mesh plus r²SCAN's change to a fine one, and they aren't shifted to the measured gap. As a check of the size, r²SCAN's lowest structures were relaxed again in the large cell. There is no spin–orbit coupling, dispersion term or vibrational energy. Each run's spin is collinear and fixed. Open shells with no net spin were tried only on dangling bonds in a covalent crystal, or where some moments had turned over by themselves. Holes on separate anions were mostly tried only with parallel spins, so their net spin is undecided.", "known_error": "Against 60 measured levels of pairs, most of them in Si and none a deep one in an oxide, this method's HSE06 missed by 0.09 eV on average and by at most 0.42, so close levels or spins may be in the wrong order, and 14 of the 60 came out metastable or at or beyond a band's edge. Against 18 measured binding energies HSE06 missed by 0.21 eV on average and by at most 0.74, nearly always binding too strongly. Other functionals' values weren't checked against measurements. Levels in wide-gap oxides and nitrides are probably less sure, since they move with the share of exact exchange. The large cell moved about 95% of r²SCAN's levels and bindings by 0.09 eV or less, though it tends to move a layered host's further. Searching 61 defects again, with three times the random moves, found a lower state in HSE06 for 5 of them, by 0.2 to 0.5 eV, and at 7 of 183 stable charges.", "definitions": "The two parts are nearest neighbours of their kinds of site, and an interstitial lies beside its partner or on an atom beside it. A binding energy is the separate parts' energy less the pair's, so it's positive where they attract. At a fixed charge the parts share it in the cheapest way that their counted states allow, which may leave a hole (h⁺) or an electron (e⁻) to the crystal. At a given Fermi level each has its own stable charge, and electrons come and go at that level. A neutral defect is the lowest of its neutral state and its charged ones with their carriers given to the crystal, at the band's edge or self-trapped. Each charge has the lowest sites, shape and spin that were found for it, so a level may join states on unlike sites. Levels are thermodynamic. Stable charges, structures and unlabelled values are HSE06's. A level at or just beyond an edge is of a localised state, and may lie inside the real gap, above all where HSE06's is too narrow. Another functional's values are for the same charges, from its own valence band, and may lie outside its own gap. They're left out where no such state was obtained in it, or its lowest isn't counted. A state isn't counted if a carrier has over 30% of its weight spread on the far half of the atoms, so shallow, hydrogen-like levels are missing, and such a donor or acceptor shows as charged across the gap. Nor is one in which the host breaks down at an extreme charge, by joining its anions with more holes than the parts bring or by further atoms leaving their sites, though most that have a milder charge's shape do count, as do most pairs with v_O at +2. Such states weren't searched in full. A state's energy is its cell's less the perfect cell's, with its electrons exchanged at the valence band's top and no reservoir for its atoms. Its nearest atoms are in Å from its middle. An atom's moment is the spin in its share of the cell, which can be a neighbour's dangling bond's. A small v is a vacancy.", "notes_with_values_in_HSE06_unless_they_name_another_method": ["Some of these results are doubtful; see the notes after them."], "band_gap_eV": {"HSE06": 5.78, "PBE0": 6.54, "r2SCAN": 4.99}, "binding_energies": {"at_fixed_charge": [{"reaction": "Hf_Si(0) + Si_N(+2) + 2 h⁺ → Hf_Si–Si_N(+4)", "binding_eV": {"HSE06": 3.46}}, {"reaction": "Hf_Si(0) + Si_N(+2) + h⁺ → Hf_Si–Si_N(+3)", "binding_eV": {"HSE06": 2.98}}, {"reaction": "Hf_Si(0) + Si_N(+1) → Hf_Si–Si_N(+1)", "binding_eV": {"HSE06": -0.04, "PBE0": -0.05, "r2SCAN": -0.03, "r2SCAN_in_the_large_cell": 0.01}}, {"reaction": "Hf_Si(0) + Si_N(0) → Hf_Si–Si_N(0)", "binding_eV": {"HSE06": 0.48, "PBE0": 0.48, "r2SCAN": 0.5, "r2SCAN_in_the_large_cell": 0.53}}, {"reaction": "Hf_Si(0) + Si_N(-1) → Hf_Si–Si_N(-1)", "binding_eV": {"HSE06": -0.11, "PBE0": -0.11, "r2SCAN": -0.13, "r2SCAN_in_the_large_cell": -0.13}}, {"reaction": "Hf_Si(-1) + Si_N(-1) → Hf_Si–Si_N(-2)", "binding_eV": {"HSE06": -0.03, "PBE0": -0.03, "r2SCAN": -0.02, "r2SCAN_in_the_large_cell": -0.02}}, {"reaction": "Hf_Si(-2) + Si_N(-1) → Hf_Si–Si_N(-3)", "binding_eV": {"HSE06": -0.04, "PBE0": -0.06, "r2SCAN": -0.06, "r2SCAN_in_the_large_cell": -0.07}}], "by_fermi_level_in_HSE06": [{"fermi_level": "the valence band's top", "reaction": "Hf_Si(0) + Si_N(+2) → Hf_Si–Si_N(+4) + 2 e⁻", "binding_eV": {"HSE06": 3.46}}, {"fermi_level": "mid-gap", "reaction": "Hf_Si(0) + Si_N(+1) → Hf_Si–Si_N(+1)", "binding_eV": {"HSE06": -0.04}}, {"fermi_level": "the conduction band's bottom", "reaction": "Hf_Si(-2) + Si_N(-1) → Hf_Si–Si_N(-3)", "binding_eV": {"HSE06": -0.04}}], "between_neutral_defects_in_HSE06": {"binding_eV": {"HSE06": 0.48}, "with_their_carriers_in_the_crystal": []}}, "stable_charges_in_HSE06": [4, 3, 1, 0, -1, -2, -3], "charge_transition_levels": [{"transition": "(+4/+3)", "above_valence_band_eV": {"HSE06": 0.48, "PBE0": 0.86, "r2SCAN": -0.08, "r2SCAN_in_the_large_cell": -0.02}, "below_conduction_band_in_HSE06_eV": 5.3}, {"transition": "(+3/+1)", "above_valence_band_eV": {"HSE06": 1.62, "PBE0": 2.01, "r2SCAN": 1.0, "r2SCAN_in_the_large_cell": 1.02}, "below_conduction_band_in_HSE06_eV": 4.15}, {"transition": "(+1/0)", "above_valence_band_eV": {"HSE06": 3.15, "PBE0": 3.53, "r2SCAN": 2.42, "r2SCAN_in_the_large_cell": 2.47}, "below_conduction_band_in_HSE06_eV": 2.63}, {"transition": "(0/-1)", "above_valence_band_eV": {"HSE06": 3.38, "PBE0": 3.77, "r2SCAN": 2.81, "r2SCAN_in_the_large_cell": 2.82}, "below_conduction_band_in_HSE06_eV": 2.39}, {"transition": "(-1/-2)", "above_valence_band_eV": {"HSE06": 4.65, "PBE0": 5.04, "r2SCAN": 3.98, "r2SCAN_in_the_large_cell": 3.99}, "below_conduction_band_in_HSE06_eV": 1.12}, {"transition": "(-2/-3)", "above_valence_band_eV": {"HSE06": 5.07, "PBE0": 5.46, "r2SCAN": 4.5, "r2SCAN_in_the_large_cell": 4.51}, "below_conduction_band_in_HSE06_eV": 0.71}], "levels_of_metastable_charges_between": [{"transition": "(+3/+2)", "above_valence_band_eV": {"HSE06": 1.82, "r2SCAN": 1.18}, "below_conduction_band_in_HSE06_eV": 3.95}, {"transition": "(+2/+1)", "above_valence_band_eV": {"HSE06": 1.43, "r2SCAN": 0.83}, "below_conduction_band_in_HSE06_eV": 4.35}], "parts_alone": {"Hf_Si": {"stable_charges_in_HSE06": [0, -1, -2], "charge_transition_levels": [{"transition": "(0/-1)", "above_valence_band_eV": {"HSE06": 4.73, "PBE0": 5.12, "r2SCAN": 4.09, "r2SCAN_in_the_large_cell": 4.1}, "below_conduction_band_in_HSE06_eV": 1.04}, {"transition": "(-1/-2)", "above_valence_band_eV": {"HSE06": 5.06, "PBE0": 5.44, "r2SCAN": 4.46, "r2SCAN_in_the_large_cell": 4.47}, "below_conduction_band_in_HSE06_eV": 0.72}]}, "Si_N": {"stable_charges_in_HSE06": [2, 1, -1], "charge_transition_levels": [{"transition": "(+2/+1)", "above_valence_band_eV": {"HSE06": 0.22, "PBE0": 0.59, "r2SCAN": -0.24, "r2SCAN_in_the_large_cell": -0.23}, "below_conduction_band_in_HSE06_eV": 5.55}, {"transition": "(+1/-1)", "above_valence_band_eV": {"HSE06": 3.23, "PBE0": 3.62, "r2SCAN": 2.57, "r2SCAN_in_the_large_cell": 2.58}, "below_conduction_band_in_HSE06_eV": 2.54}], "levels_of_metastable_charges_between": [{"transition": "(+1/0)", "above_valence_band_eV": {"HSE06": 3.68, "PBE0": 4.06, "r2SCAN": 2.96, "r2SCAN_in_the_large_cell": 2.99}, "below_conduction_band_in_HSE06_eV": 2.1}, {"transition": "(0/-1)", "above_valence_band_eV": {"HSE06": 2.79, "PBE0": 3.18, "r2SCAN": 2.18, "r2SCAN_in_the_large_cell": 2.16}, "below_conduction_band_in_HSE06_eV": 2.99}]}}, "states": [{"method": "HSE06", "charge": 5, "stable_for_fermi_levels_eV": null, "net_spin_μB": 0, "structure": "One Hf lies between the sites, with 8 N at 2.31 to 2.72 Å and 2 Si at 2.82 to 2.89 Å. A 3-fold site of N is empty, 2.29 Å from the Hf. Of the host's other atoms, these have drawn together: Si–Si from 3.00 to 2.51 Å and N–Si from 3.11 to 1.89 Å.", "energy_eV": {"HSE06": -15336.623}, "of_which_Kumagai_Oba_correction_eV": 6.364}, {"method": "HSE06", "charge": 4, "stable_for_fermi_levels_eV": [0.0, 0.48], "net_spin_μB": 1, "structure": "One Hf lies between the sites, with 6 N at 2.47 to 2.51 Å and 6 Si at 2.73 to 3.18 Å. A 3-fold site of N is empty, 1.93 Å from the Hf. Of the host's other atoms, these have drawn together: Si–Si from 3.00 to 2.49 Å and N–Si from 3.11 to 1.86 Å. Its largest moments, in μB, are 0.52 on Hf, 0.12 on Si and 0.12 on Si.", "energy_eV": {"HSE06": -15336.675}, "of_which_Kumagai_Oba_correction_eV": 4.309, "nearest_atoms": ["Hf 0.96 -0.10 0.00", "Si -1.05 1.04 -1.46", "Si -1.05 1.04 1.47", "Si -0.78 -2.56 0.00"], "next_state_found": {"method": "HSE06", "higher_by_eV": {"HSE06": 0.39}, "net_spin_μB": 1, "structure": "One Si lies between the sites, with 4 N at 1.67 to 1.78 Å. One Hf lies between the sites, with 6 N at 2.43 to 2.56 Å and 4 Si at 2.73 to 3.05 Å. A 3-fold site of N is empty, 2.78 Å from the Si and 1.89 Å from the Hf. A 4-fold site of Si is empty, 1.05 Å from the Si and 2.24 Å from the Hf. The two empty sites are 1.73 Å apart. Those two atoms are 3.05 Å apart. Of the host's other atoms, these have drawn together: N–Si from 3.11 to 1.97 Å. Of the host's other atoms, these have drawn apart: Si–N from 1.73 to 2.67 Å. Its largest moments, in μB, are 0.52 on Hf, 0.12 on Si and 0.12 on Si."}}, {"method": "HSE06", "charge": 3, "stable_for_fermi_levels_eV": [0.48, 1.62], "net_spin_μB": 0, "structure": "One Hf lies between the sites, with 6 N at 2.48 to 2.63 Å and 4 Si at 2.56 to 2.95 Å. A 3-fold site of N is empty, 1.73 Å from the Hf. Of the host's other atoms, these have drawn together: Si–Si from 3.00 to 2.49 Å and Si–N from 3.11 to 1.86 Å.", "energy_eV": {"HSE06": -15336.195}, "of_which_Kumagai_Oba_correction_eV": 2.597, "nearest_atoms": ["Hf 0.86 -0.08 0.00", "Si -0.95 0.97 -1.48", "Si -0.95 0.97 1.48", "Si -0.70 -2.59 0.00"], "next_state_found": {"method": "HSE06", "higher_by_eV": {"HSE06": 0.35}, "net_spin_μB": 2, "structure": "One Hf lies between the sites, with 6 N at 2.51 to 2.57 Å and 6 Si at 2.67 to 3.18 Å. A 3-fold site of N is empty, 1.89 Å from the Hf. Of the host's other atoms, these have drawn together: Si–Si from 3.00 to 2.49 Å and Si–N from 3.11 to 1.87 Å. Its largest moments, in μB, are 1.08 on Hf, 0.19 on Si and 0.19 on Si."}}, {"method": "HSE06", "charge": 2, "stable_for_fermi_levels_eV": null, "net_spin_μB": 1, "structure": "One Hf lies between the sites, with 6 N at 2.52 to 2.65 Å and 6 Si at 2.53 to 3.23 Å. A 3-fold site of N is empty, 1.73 Å from the Hf. Of the host's other atoms, these have drawn together: Si–Si from 3.00 to 2.49 Å and Si–N from 3.11 to 1.88 Å. Its largest moments, in μB, are 0.67 on Hf.", "energy_eV": {"HSE06": -15334.374}, "of_which_Kumagai_Oba_correction_eV": 1.3}, {"method": "HSE06", "charge": 1, "stable_for_fermi_levels_eV": [1.62, 3.15], "net_spin_μB": 0, "structure": "One Si lies 0.60 Å from a 3-fold site of N, with 1 N at 2.02 Å, 2 Si at 2.21 Å and 1 Hf at 2.56 Å. One Hf lies between the sites, with 4 N at 1.97 to 2.44 Å and 1 Si at 2.56 Å. A 4-fold site of Si is empty, 1.53 Å from the Si and 1.07 Å from the Hf. Those two atoms are 2.56 Å apart.", "energy_eV": {"HSE06": -15332.946}, "of_which_Kumagai_Oba_correction_eV": 0.468, "nearest_atoms": ["Si 1.06 -0.78 0.34", "Hf -0.97 0.69 -0.16", "N -1.76 -1.11 -0.19", "N -0.11 1.22 -1.86", "N -0.19 1.30 1.57", "N 1.27 -0.94 2.35", "Si 1.06 -2.94 -0.16", "Si 3.11 -0.10 -0.16"], "next_state_found": {"method": "HSE06", "higher_by_eV": {"HSE06": 0.28}, "net_spin_μB": 0, "structure": "One Hf lies between the sites, with 4 Si at 2.36 to 2.70 Å and 6 N at 2.42 to 2.88 Å. A 3-fold site of N is empty, 1.58 Å from the Hf."}}, {"method": "HSE06", "charge": 0, "stable_for_fermi_levels_eV": [3.15, 3.38], "net_spin_μB": 1, "structure": "One Si lies between the sites, with 1 N at 2.03 Å and 2 Si at 2.34 to 2.35 Å. One Hf lies 0.38 Å from a 4-fold site of Si, with 4 N at 2.02 to 2.83 Å. A 3-fold site of N is empty, 1.78 Å from the Si and 1.39 Å from the Hf. Those two atoms are 2.68 Å apart. Its largest moments, in μB, are 0.41 on Si and 0.20 on Hf.", "energy_eV": {"HSE06": -15329.798}, "of_which_Kumagai_Oba_correction_eV": 0, "nearest_atoms": ["Si 1.13 -0.43 0.79", "Hf -0.60 0.54 -1.01", "Si -0.45 -1.97 -0.02", "Si -0.49 0.93 1.80", "N -0.47 -0.28 -2.85", "N 0.50 -2.19 1.59", "N -2.06 1.96 -1.19", "N 0.90 1.95 -1.19"], "next_state_found": {"method": "HSE06", "higher_by_eV": {"HSE06": 0.24}, "net_spin_μB": 1, "structure": "One Hf lies between the sites, with 4 Si at 2.36 to 2.68 Å and 6 N at 2.49 to 2.88 Å. A 3-fold site of N is empty, 1.61 Å from the Hf. Its largest moments, in μB, are 0.59 on Hf."}}, {"method": "HSE06", "charge": -1, "stable_for_fermi_levels_eV": [3.38, 4.65], "net_spin_μB": 0, "structure": "One Hf lies 0.41 Å from a 4-fold site of Si, with 4 N at 2.03 to 2.86 Å and 1 Si at 2.60 Å. One Si lies between the sites, with 3 N at 2.16 to 2.76 Å, 2 Si at 2.33 to 2.41 Å and 1 Hf at 2.72 Å. A 3-fold site of N is empty, 1.36 Å from the Hf and 1.88 Å from the Si. Those two atoms are 2.72 Å apart.", "energy_eV": {"HSE06": -15326.417}, "of_which_Kumagai_Oba_correction_eV": -0.057, "nearest_atoms": ["Hf -0.62 0.51 -1.01", "Si 1.19 -0.39 0.81", "Si -0.49 -1.90 -0.03", "Si -0.50 0.89 1.77", "N -0.51 -0.29 -2.88", "N -2.09 1.95 -1.20", "N 0.86 1.98 -1.23", "N 0.42 -2.25 1.57"], "next_state_found": {"method": "HSE06", "higher_by_eV": {"HSE06": 0.27}, "net_spin_μB": 0, "structure": "One Si lies between the sites, with 2 N at 1.89 to 2.12 Å and 1 Si at 2.34 Å. One Hf lies on a 4-fold site of Si, with 3 N at 2.05 to 2.07 Å and 1 Si at 2.49 Å. A 3-fold site of N is empty, 2.43 Å from the Si and 1.50 Å from the Hf. Those two atoms are 2.75 Å apart. Of the host's other atoms, these have drawn apart: Si–N from 1.73 to 2.47 Å."}}, {"method": "HSE06", "charge": -2, "stable_for_fermi_levels_eV": [4.65, 5.07], "net_spin_μB": 1, "structure": "One Hf lies 0.42 Å from a 4-fold site of Si, with 4 N at 2.07 to 2.93 Å and 2 Si at 2.57 to 2.65 Å. One Si lies between the sites, with 3 N at 2.21 to 2.79 Å, 3 Si at 2.39 to 2.82 Å and 1 Hf at 2.78 Å. A 3-fold site of N is empty, 1.34 Å from the Hf and 2.02 Å from the Si. Those two atoms are 2.78 Å apart. Its largest moments, in μB, are 0.31 on Si, 0.17 on Hf and 0.17 on Si.", "energy_eV": {"HSE06": -15321.766}, "of_which_Kumagai_Oba_correction_eV": 0.287, "nearest_atoms": ["Hf -0.64 0.51 -1.00", "Si 1.27 -0.39 0.81", "Si -0.62 0.83 1.64", "Si -0.52 -1.86 -0.03", "N -0.59 -0.30 -2.90", "N 0.81 2.00 -1.25", "N -2.14 1.96 -1.22", "N 0.37 -2.27 1.55"], "next_state_found": {"method": "HSE06", "higher_by_eV": {"HSE06": 0.06}, "net_spin_μB": 1, "structure": "One Hf lies 0.35 Å from a 4-fold site of Si, with 4 N at 2.05 to 2.88 Å and 1 Si at 2.58 Å. One Si lies between the sites, with 3 Si at 2.26 to 2.56 Å, 1 Hf at 2.58 Å and 3 N at 2.65 to 2.86 Å. A 3-fold site of N is empty, 1.40 Å from the Hf and 1.80 Å from the Si. Those two atoms are 2.58 Å apart. Its largest moments, in μB, are 0.25 on Si, 0.20 on Si and 0.10 on Hf."}}, {"method": "HSE06", "charge": -3, "stable_for_fermi_levels_eV": [5.07, 5.78], "net_spin_μB": 0, "structure": "One Hf lies 0.43 Å from a 4-fold site of Si, with 4 N at 2.10 to 2.75 Å and 3 Si at 2.44 to 2.64 Å. One Si lies between the sites, with 1 N at 2.06 Å, 1 Si at 2.42 Å and 1 Hf at 2.44 Å. A 3-fold site of N is empty, 1.39 Å from the Hf and 2.53 Å from the Si. Those two atoms are 2.44 Å apart.", "energy_eV": {"HSE06": -15316.699}, "of_which_Kumagai_Oba_correction_eV": 0.972, "nearest_atoms": ["Hf -0.85 0.35 -0.44", "Si 1.55 -0.11 -0.35", "Si -0.72 0.70 2.17", "Si -0.54 -1.93 0.63", "N 0.81 1.80 -0.61", "N -2.27 1.89 -0.62", "N -0.96 -0.48 -2.37", "Si 3.69 0.97 -0.60"], "next_state_found": {"method": "HSE06", "higher_by_eV": {"HSE06": 0.04}, "net_spin_μB": 0, "structure": "One Si lies between the sites, with 1 N at 2.05 Å, 3 Si at 2.32 to 2.47 Å and 1 Hf at 2.62 Å. One Hf lies 0.38 Å from a 4-fold site of Si, with 3 N at 2.07 to 2.12 Å and 2 Si at 2.62 to 2.63 Å. A 3-fold site of N is empty, 2.41 Å from the Si and 1.44 Å from the Hf. Those two atoms are 2.62 Å apart."}}], "search": {"charges_tried": [-7, -6, -5, -4, -3, -2, -1, 0, 1, 2, 3, 4, 5, 6, 7], "r2SCAN_relaxations_in_the_small_cell": 797, "r2SCAN_relaxations_in_the_main_cell": 105, "HSE06_relaxations": 65}, "host_crystal": {"lattice": "relaxed in r²SCAN", "primitive_cell_Å": ["0.0000 0.0000 -2.9056", "3.8027 -6.5865 0.0000", "-7.6055 0.0000 0.0000"], "atoms_Å": ["Si -4.0126 -3.9121 -2.1792", "Si 0.2099 -2.6744 -0.7264", "Si 1.3817 -5.4311 -0.7264", "Si -5.1844 -1.1554 -2.1792", "Si -2.2112 -1.5190 -2.1792", "Si -1.5916 -5.0676 -0.7264", "N -3.8027 -2.1955 -2.1792", "N 0.0000 -4.3910 -0.7264", "N -2.4278 -4.6168 -2.1792", "N -1.3750 -1.9697 -0.7264", "N -4.8211 -4.4109 -0.7264", "N 1.0184 -2.1756 -2.1792", "N 1.4094 -6.3806 -2.1792", "N -5.2121 -0.2059 -0.7264"], "static_permittivity_in_r2SCAN_xx_yy_zz": [7.7, 7.7, 7.7], "supercells": {"small": {"atoms": 84, "nearest_image_Å": 9.6}, "main": {"atoms": 168, "nearest_image_Å": 13.2, "matrix": [[0, 2, 1], [0, 1, -1], [-4, -1, 0]], "k_point": [0.105, -0.188, -0.292]}, "large": {"atoms": 336, "nearest_image_Å": 16.3}}}, "notes_on_the_results": {"notes_with_values_in_HSE06_unless_they_name_another_method": ["Hf_Si–Si_N(+4) has a charge correction of 4.3 eV, so its energy is less sure.", "Hf_Si–Si_N(+3) has a charge correction of 2.6 eV, so its energy is less sure.", "Hf_Si–Si_N(-3) has more electrons than such parts usually hold, near the conduction band, so some may be the host's own.", "As the cell gives it, Hf_Si–Si_N would also take the charge -4 and -5 within 0.3 eV of the conduction band. That isn't counted, as those electrons may be the host's own, and so may those of any level as near to that band.", "Hf_Si(-2) has more electrons than such parts usually hold, near the conduction band, so some may be the host's own.", "Hf_Si(-5) has a state in which atoms of the host have left their sites to take the further electrons, which isn't counted. It would lie under the more positive charges for a Fermi level above 5.63 eV.", "Hf_Si(-4) has a state in which atoms of the host have left their sites to take the further electrons, which isn't counted. It would lie under the more positive charges for a Fermi level above 5.66 eV.", "As the cell gives it, Si_N would also take the charge -3 within 0.3 eV of the conduction band. That isn't counted, as those electrons may be the host's own, and so may those of any level as near to that band.", "Si_N(-5) has a state in which atoms of the host have left their sites to take the further electrons, which isn't counted. It would lie under the more positive charges for a Fermi level above 5.75 eV.", "Si_N(+3) has a state in which atoms of the host have joined or left their sites to take the further holes, which isn't counted. It would lie under the less positive charges for a Fermi level below 0.23 eV."]}, "run_times": ["search of many r²SCAN relaxations, four at a time, in the small cell, 18 runs (84 atoms): 503 to 2,030 s each on 16 vCPUs (AMD EPYC, Intel Xeon).", "r²SCAN relaxation, in the main cell, 106 runs: 46 to 258 s each on 8 vCPUs (AMD EPYC, Intel Xeon).", "HSE06 band edges, in the primitive cell (14 atoms): 13 s on 32 vCPUs (AMD EPYC).", "r²SCAN band edges, in the primitive cell, 2 runs (14 atoms): 4 to 16 s each on 32 vCPUs (AMD EPYC).", "HSE06 relaxation, in the main cell, 66 runs: 5 to 19 s each on one H100.", "r²SCAN relaxation, in the large cell: 35 s on 32 vCPUs (AMD EPYC).", "r²SCAN relaxation, in the large cell, 10 runs: 6 to 11 s each on one H100.", "PBE0 relaxation, in the main cell, 11 runs: 5 to 9 s each on one H100.", "PBE0 band edges, in the primitive cell (14 atoms): 11 s on 32 vCPUs (AMD EPYC)."]}